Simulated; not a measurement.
{"formula": "Li3Zn2SbO6", "space_group": "C2/m", "property": "point defect", "of": {"defect": "N on O's site", "site": ["O", "8j", 0.235, 0.3425, 0.7356]}, "method": {"name": "HSE06 supercell at one k-point, with the atoms held where r²SCAN left them after a search in PBEsol, and corrected for its size", "program": "VASP 6.6.1, with our DFT code for the band gap and the permittivities, and pydefect 0.10.1 for the correction"}, "notes": ["VASP then ran HSE06 on three of the defect's structures and on the perfect cell, with the atoms held. Those are the states that were stable in r²SCAN or might become so, and the hybrid hasn't tested any other charge. The valence-band top is the perfect cell's highest level, moved by r²SCAN's step from its k-point to the true top, and the gap of 4.5 eV is HSE06's by our DFT code. These values leave out spin–orbit coupling, which hardly changes the ground state's gap.", "Each charge's spin was chosen at a k-point that splits degenerate levels, and in PBEsol unless another came close there, so a higher one may be the true one. Only the nearest neighbours are listed, so longer bonds may be left out.", "The remaining notes are on the crystal's structure and ground state.", "The gap in r²SCAN is typically 20 to 30% too narrow, by our tests."], "caution": "Some of these results are doubtful; see the notes after them.", "values": {"host_band_gap_eV": 4.55, "stable_charges": [1, 0, -1], "transition_levels": [{"charges": "+1/0", "above_valence_band_eV": 0.92, "below_conduction_band_eV": 3.63}, {"charges": "0/-1", "above_valence_band_eV": 1.77, "below_conduction_band_eV": 2.77}]}, "structure": {"cell": {"a": 5.246, "b": 9.035, "c": 5.181, "beta": 110.21}, "sites": [["Li", "2a", 0, 0, 0], ["Li", "4g", 0, 0.329, 0], ["Zn", "4h", 0, 0.1664, 0.5], ["Sb", "2d", 0, 0.5, 0.5], ["O", "4i", 0.263, 0, 0.7284], ["O", "8j", 0.235, 0.3425, 0.7356]], "relaxed_in": "r²SCAN", "starting_structure": "a calculated one from the Materials Project"}, "ground_state": {"method": "r²SCAN", "program": "our DFT code", "energy_above_hull_meV_per_atom": 13, "magnetic_order": "none"}, "notes_on_the_results": {"notes": ["Charges from +1 to −1 were calculated, in a supercell of 96 atoms whose images lie 10.4 Å apart. There, at one mean-value k-point, away from Γ, VASP relaxed ten defect structures with PBEsol, and then, with r²SCAN, the best at each charge that the defect held. A relaxation stops, often at its first step in the second functional, once it is predicted to gain under 4 meV more in the first or 8 meV in the second, and that gain is counted. One that runs out of steps may have up to 50 meV left. The size correction (after Kumagai and Oba) uses a static permittivity of 14 to 25 by axis. Of two sites it is on the one that is lowest at a charge of −1, by 0.03 eV in PBEsol. Its other charges were started only there, and on another site its levels may differ.", "As the Fermi level rises through the gap, the defect's charge goes from +1 to 0, then −1. (+1/0) lies 0.92 eV above the valence-band top and 3.63 eV below the conduction-band bottom. (0/−1) lies 1.77 eV above the valence-band top and 2.77 eV below the conduction-band bottom.", "Counting from the valence-band top, the study from r²SCAN's energies, in the same gap, has (+1/0) at 1.24 eV; (0/−1) at 1.98 eV.", "At a charge of −1, it has 1 Sb at 1.99 Å, 2 Zn at 2.01 Å and 3 Li at 2.10 Å, where O had 1 Sb at 2.00 Å, 2 Zn at 2.13 Å and 3 Li at 2.13 to 2.21 Å. At a charge of 0, with one unpaired electron and 67% of the atoms' spin on one N, it has 1 Sb at 2.05 Å, 2 Zn at 2.07 Å and 3 Li at 2.18 to 2.25 Å, where O had 1 Sb at 2.00 Å, 2 Zn at 2.13 Å and 3 Li at 2.13 to 2.21 Å. At a charge of +1, with two unpaired electrons and 59% of the atoms' spin on one N, it has 2 Zn at 2.11 Å, 1 Sb at 2.10 Å and 3 Li at 2.22 to 2.37 Å, where O had 1 Sb at 2.00 Å, 2 Zn at 2.13 Å and 3 Li at 2.13 to 2.21 Å.", "At a charge of +1, HSE06 leaves a force of 0.8 eV/Å, net of any in the perfect cell, on an atom, so that state might gain up to some tenths of an eV by relaxing.", "HSE06 often makes so wide a gap too narrow, by a few tenths of an eV or, in the widest, by over 2 eV, so levels may lie further from one edge or both than is given, and one just inside the true gap may be missed."], "on_the_method": {"known_error": "Only two deep acceptors' levels were checked, which were 0.06 and 0.13 eV deeper than measured."}}, "run_times": {"this_property": ["Our DFT code, r²SCAN single point (12 atoms, 100 k-points): 9 s on 4 vCPUs (AMD EPYC).", "Our DFT code, HSE06 single point with band energies (12 atoms, 40 k-points, bands at 2 k-points): 23 s on 16 vCPUs (AMD EPYC).", "Our DFT code, r²SCAN single point with band energies (12 atoms, 180 k-points, bands at 4 k-points): 12 s on 4 vCPUs (AMD EPYC).", "Our DFT code, r²SCAN DFPT Γ-point phonons, permittivity and Born charges with their ground state (12 atoms, 100 k-points, further k-points of its own for the field's response): 21 s on 16 vCPUs (AMD EPYC).", "pydefect, finite-size charge corrections, 12 runs: 2 to 3 s each on 4 vCPUs, summing to 27 s.", "Its runs, timed or not, include those on the perfect crystal, and the semilocal search for the defect's structures."]}}